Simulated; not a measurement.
{"formula": "Ta2NbC2", "space_group": "C2/c", "property": "relaxed structure and formation energy", "method": {"name": "r²SCAN", "program": "dft", "known_error": "On alloys and other crystals with few anions or none in our tests, it missed measured formation enthalpies by 0.05 eV per atom and volumes by 1.5% on average."}, "notes": ["A learned potential took the relaxation's first steps, and DFT finished it. No distortion of lower symmetry was looked for, except any that an order of spins or orbitals brings, so the crystal may be unstable against one.", "The values with spin–orbit coupling rest on a further run, with no atom moved. All the others leave it out.", "The hull is built from a list of measured and predicted phases of these elements, in the same method. Most of those were relaxed by a learned potential and then loosely by DFT, which in a few left the potential's cell as it was.", "In our tests the cohesive energies of 22 transition metals missed by 0.4 eV per atom on average, and a compound carries its elements' errors in proportion.", "The states at the Fermi level are averaged over about 0.1 eV.", "A label such as Ta1 counts that element's sites, in the structure's order.", "The formation energy is relative to bcc Ta, bcc Nb and graphite.", "Our list of phases has no other structure of this formula, so none was compared."], "values": {"formation_energy_eV_per_atom": -0.651, "energy_above_hull_meV_per_atom": 52, "cohesive_energy_eV_per_atom": 8.17, "band_gap_eV": 0.0, "states_at_fermi_level_per_eV_per_atom": 0.33, "unenhanced_sommerfeld_coefficient_mJ_per_K2_per_mol_of_atoms": 0.78, "density_g_per_cm3": 12.27, "volume_Å3_per_atom": 12.96, "magnetic_order": "none", "formation_energy_with_spin_orbit_eV_per_atom": -0.653, "band_gap_with_spin_orbit_eV": 0.0, "states_at_fermi_level_with_spin_orbit_per_eV_per_atom": 0.34, "dimensions_of_bonding": 3, "is_polar": false, "nearest_neighbours_Å": {"Ta–C": 2.13, "Nb–C": 2.15}, "neighbours": {"Ta1": "4 C (2 at 2.13 and 2 at 2.23 Å), 7 Ta at 3.03 to 3.18 Å and 5 Nb (2 at 3.07, 2 at 3.10 and 1 at 3.25 Å)", "Ta2": "4 C at 2.20 Å, 5 Nb (1 at 3.03, 2 at 3.16 and 2 at 3.18 Å) and 7 Ta at 3.03 to 3.18 Å", "Nb": "4 C (2 at 2.15 and 2 at 2.25 Å), 10 Ta at 3.03 to 3.25 Å and 2 Nb at 3.07 Å", "C": "4 Ta (1 at 2.13, 2 at 2.20 and 1 at 2.23 Å) and 2 Nb at 2.15 and 2.25 Å"}, "lowest_mixture_of_other_formulas": [{"formula": "Ta2C", "space_group": "P-3m1", "share_of_atoms": 0.4, "formation_energy_eV_per_atom": -0.698, "structure_is_from": "the Materials Project"}, {"formula": "Nb6C5", "space_group": "C2/m", "share_of_atoms": 0.367, "formation_energy_eV_per_atom": -0.699, "structure_is_from": "the Materials Project"}, {"formula": "Ta4C3", "space_group": "R-3m", "share_of_atoms": 0.233, "formation_energy_eV_per_atom": -0.715, "structure_is_from": "our own calculations"}], "energy_above_that_mixture_meV_per_atom": 52}, "structure": {"cell": {"a": 5.452, "b": 9.318, "c": 5.45, "beta": 110.62}, "sites": [["Ta", "4e", 0, 0.0746, 0.25], ["Ta", "4e", 0, 0.7489, 0.25], ["Nb", "4e", 0, 0.4236, 0.25], ["C", "8f", 0.2472, 0.0827, 1.0001]], "relaxed_in": "r²SCAN", "before_relaxation": {"source": "a calculated one from the Alexandria database", "space_group": "C2/c", "cell": {"a": 5.471, "b": 9.378, "c": 5.478, "beta": 110.64}, "sites": [["Ta", "4e", 0, 0.0742, 0.25], ["Ta", "4e", 0, 0.7487, 0.25], ["Nb", "4e", 0, 0.4239, 0.25], ["C", "8f", 0.2466, 0.0835, 0.9999]]}}, "notes_on_the_results": {"notes": ["No lower state came from starting with parallel or opposed spins."]}, "run_times": {"relaxation_and_ground_state": ["The learned potential PET-MAD, first guess at the structure, which DFT may not use (10 atoms): 20 s on 4 vCPUs (AMD EPYC).", "r²SCAN single point, 3 runs (10 atoms): from 11 s (288 k-points, light settings) to 29 s (84 k-points, spin-polarised) on 4 vCPUs (AMD EPYC), summing to 57 s.", "r²SCAN single point, 9 runs: from 8 s to 53 s (both of those: 10 atoms, 256 k-points, spin-polarised, light settings) on 16 vCPUs (AMD EPYC), summing to 2.9 min.", "r²SCAN relaxation, 2 runs (10 atoms): 29 s (9×9×9 k-mesh, 5 steps) and 42 s (288 k-points, 6 steps) on 16 vCPUs (AMD EPYC).", "r²SCAN single point with band energies (10 atoms, 360 k-points, bands at 476 k-points): 12 s on 16 vCPUs (AMD EPYC).", "r²SCAN single point with density of states (10 atoms, 180 k-points, 1,440-point k-mesh for the density of states): 11 s on 16 vCPUs (AMD EPYC).", "r²SCAN+SOC single point with density of states (10 atoms, 180 k-points, 1,440-point k-mesh for the density of states): 85 s on 16 vCPUs (AMD EPYC).", "Together these used 99 vCPU-minutes."]}}